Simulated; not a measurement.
{"formula": "V9O17", "space_group": "P-1", "property": "surface energy and work function", "of": {"face": "(0 1 -1)", "terminations": ["O (out of VO2), with V at 0.46 Å beneath it as cut", "O, with VO (out of VO2) at 0.18 Å and O at 0.50 Å beneath it as cut"]}, "method": {"name": "r²SCAN on a slab", "program": "dft", "known_error": "In our r²SCAN tests on four faces of Fe and Ni, work functions were 0.25 to 1.0 eV too low, and Fe's mean surface energy matched measurement; other magnets' are untested."}, "notes": ["Those differ slightly, which adds to the error of any difference between the runs, and can by itself fail a check.", "The slab was started in the crystal's magnetic order, and no other was tried at the face.", "The surface stress is rough: in our test on one face of a metal, it went from 0.8 to 1.9 N/m with the mesh and the thickness.", "The moments are sizes, for each element's outermost atoms, however deep those lie. Each is within a sphere whose radius is about 0.4 of its atom's shortest bond, so a change in that bond at the face changes the value by that alone.", "The cut isn't flat, but goes round some atoms.", "The cut breaks 17.1 V–O (1.87 to 2.08 Å) bonds per nm², for the two new faces together.", "The slab's two sides differ, so its energy and stress are their means, and any pair of numbers is in the order of the terminations.", "The slab's atoms weren't shaken in DFT, so any distortion that orders the orbitals at the face may have been missed. In our tests with a U on six faces whose ions have a choice of orbitals, shaking lowered two surface energies, by 12 and 23%.", "The slab is bare and stoichiometric. A learned potential (PET-OMat) chose its cut and starting positions, from which r²SCAN relaxed it, with its middle held. A reconstruction may have been missed, and no other thickness was tried.", "The remaining notes are on the crystal's structure and ground state.", "Without a U, r²SCAN can turn an insulating oxide or halide with moments into a metal.", "r²SCAN can give a metal moments that are too large, or that the real one lacks, and can choose the wrong order."], "caution": "Some of these results are doubtful; see the notes after them.", "structure": {"cell": {"a": 5.413, "b": 6.989, "c": 14.512, "alpha": 96.88, "beta": 90.86, "gamma": 108.97}, "sites": [["V", "1a", 0, 0, 0], ["V", "1c", 0, 0.5, 0], ["V", "2i", 0.1758, 0.4095, 0.7728], ["V", "2i", 0.1717, 0.9116, 0.7769], ["V", "2i", 0.2504, 0.8928, 0.337], ["V", "2i", 0.2514, 0.4033, 0.3396], ["V", "2i", 0.3055, 0.8082, 0.5446], ["V", "2i", 0.2992, 0.3068, 0.5407], ["V", "2i", 0.4027, 0.788, 0.1118], ["V", "2i", 0.4099, 0.2909, 0.1131], ["O", "2i", 0.0353, 0.8146, 0.4555], ["O", "2i", 0.0545, 0.6339, 0.1278], ["O", "2i", 0.0524, 0.116, 0.7293], ["O", "2i", 0.1125, 0.7661, 0.6387], ["O", "2i", 0.1233, 0.2921, 0.0379], ["O", "2i", 0.1326, 0.6032, 0.3069], ["O", "2i", 0.1919, 0.2563, 0.2222], ["O", "2i", 0.2252, 0.0377, 0.8956], ["O", "2i", 0.2959, 0.5399, 0.4795], ["O", "2i", 0.2835, 0.6909, 0.805], ["O", "2i", 0.2966, 0.0079, 0.0808], ["O", "2i", 0.3497, 0.1867, 0.4052], ["O", "2i", 0.3639, 0.6687, 0.9892], ["O", "2i", 0.3872, 0.4479, 0.66], ["O", "2i", 0.463, 0.1075, 0.571], ["O", "2i", 0.4635, 0.4124, 0.8451], ["O", "2i", 0.4762, 0.9408, 0.2469]], "relaxed_in": "r²SCAN", "starting_structure": "a calculated one from the Materials Project", "slab": {"atoms": 104, "thickness_A": 12.6, "surface_cell": {"a": 5.41, "b": 15.34, "gamma": 80.7}}}, "values": {"mean_surface_energy_J_per_m2": 1.11, "work_function_eV": [5.26, 4.8], "mean_tensile_surface_stress_averaged_over_directions_N_per_m": -0.2, "outer_atoms_move_out_from_slab_middle_A": [{"O": 0.12}, {"O": 0.2}], "moment_within_spheres_of_topmost_atoms_μB": [{"V": 0.11}, {"V": 0.77}], "their_moment_within_spheres_in_the_crystal_μB": [{"V": 1.17}, {"V": 1.05}]}, "ground_state": {"method": "r²SCAN", "program": "dft", "energy_above_hull_meV_per_atom": 3, "magnetic_order": "ferromagnetic"}, "notes_on_the_results": {"notes": ["In r²SCAN+U (U = 1 eV on V) the crystal has a gap of 0.06 eV. Here it's relaxed and cut without the U, which our slabs keep only for closed shells, or for magnets with a clear gap. The slab's d or f electrons may still have settled in other orbitals than the crystal's, which isn't checked directly.", "Another cut of this face gives 1.12 J/m², as the mean of its two sides."]}, "run_times": {"this_property": ["The learned potential PET-OMat, first guess at the structure, which DFT may not use (52 atoms): 13 s on 4 vCPUs (AMD EPYC).", "The learned potential PET-OMat, screening and relaxations of candidate slabs, 5 runs: from 10 s (at most 96 atoms) to 14 min (at most 166 atoms, 11 faces) on 16 vCPUs (AMD EPYC), summing to 21 min.", "r²SCAN relaxation in a fixed cell (52 atoms, 42 k-points, spin-polarised, cell with vacuum, 9 steps): 3.4 min on 16 vCPUs (AMD EPYC).", "r²SCAN relaxation in a fixed cell, 2 runs (156 atoms, 15 k-points, spin-polarised, cell with vacuum): 25 min (17 steps) and 26 min (14 steps) on 32 vCPUs (AMD EPYC).", "r²SCAN single point, 4 runs (52 atoms, spin-polarised): from 4.0 min (80 k-points, cell with vacuum) to 9.2 min (440 k-points) on 16 vCPUs (AMD EPYC), summing to 30 min.", "r²SCAN single point, 4 runs (spin-polarised, cell with vacuum): from 8.6 min (104 atoms, 40 k-points) to 19 min (156 atoms, 32 k-points) on 32 vCPUs, summing to 50 min.", "r²SCAN relaxation in a fixed cell, 2 runs (104 atoms, 21 k-points, spin-polarised, cell with vacuum): 2.8 h (9 steps) and 4.6 h (11 steps) on 16 vCPUs (AMD EPYC).", "Together these used 187 vCPU-hours.", "These runs were for 5 cuts of its faces together."]}}